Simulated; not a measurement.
{"what": "The passage of one Rh atom through monolayer 1H-MoS₂ with one Mo vacancy.", "series": ["Metals through monolayer 1H-MoS₂ with one Mo vacancy (the metal changes)", "Rh through openings in monolayer 1H-MoS₂ (the opening changes)", "Rh through sheets with one metal vacancy (the sheet changes)"], "method": "Plane-wave PAW DFT in our DFT code, with a smooth cutoff about 450 eV, Gaussian smearing of 0.01 eV, a dipole correction and a search for lower electronic states at each minimum and top. Structures, and every value that names no other method, are from r²SCAN+rVV10 on Γ alone, at its own lattice constant. The values of HSE06+rVV10, rev-vdW-DF2, RPBE are single points at those structures, and not their own minima or saddles. HSE06's rVV10 has our DFT code's own fitted damping. RPBE has no dispersion. VASP 6.6.1 repeated r²SCAN+rVV10's single points with its own PAW datasets, at 600 eV. Each value under energies includes the change that r²SCAN+rVV10 gave on a Γ-centred 3×3 k-mesh. The periodic cell is neutral, with one guest, and the sheet free-standing, with no substrate, metal film or field. Energies are static, with no zero-point or thermal terms, and with collinear spin and no spin–orbit coupling.", "search": "The learned potential PET-MAD-S 1.6 proposed the structures: it dropped the atom on up to ten spots of each face (or of one, where they're alike) and put it at 16 random places in the sheet, all within 2.4 Å of the defect's middle, and relaxed 1 way through, of which 1 had its minima relaxed in DFT. The minima and tops given here were then relaxed in r²SCAN+rVV10, with every atom free and the cell fixed, the tops by a climbing elastic band. The atom was also dropped into the widest channel, and straight over the potential's best landing, in r²SCAN+rVV10 itself. The path is the lowest over all those hops, which may be joined through copies by symmetry. Hops that looked far lower than the highest weren't climbed. No path was tried on which the atom stays behind in place of one of the sheet's, so a lower route may exist.", "lab_check": "The barriers are unchecked, as we found no measured one for a metal's passage through a known opening. Against related measurements, mostly on supported sheets or bulk crystals, r²SCAN+rVV10 missed two of our marks. Taking a top under the free atom's energy plus 0.3 eV as passable, it gave 4 of 5 reported outcomes (3 of them inferred with DFT's help), but not the only one that was blocked, Au at bilayer silica. For K on graphene it gave a binding 46% (0.46 eV) stronger, and a height just over 7% lower, than those on graphite, against marks of 25% and 7%. It met our marks on 6 bond lengths in graphene's holes (1.2% off on average; 4 are EXAFS fits of N-doped carbon powders) and on adatoms' sites and magnetism (5 of 6 right, but not Co's site).", "known_errors": "The search can miss a lower path or minimum. A second one, with other random starts and twice the effort, moved 5 of 58 random cases' barriers by over 0.1 eV: one down by 0.4 eV (53%), and four up by 8 to 14%. Another learned potential led DFT to a barrier over 0.1 eV lower in 2 of 27 (by 4 to 5%), and to such a deeper minimum in 1 of 28 (by 7% of its binding). Cells about twice as large moved 10 barriers by 0.05 eV on average (1.5% of their mean, but 45% of the smallest), and their binding energies by up to 7%, though the cases that depend most on the k-mesh weren't among them. In 4 cases VASP, on the same structures, differed by up to 0.02 eV in the barrier (at most 8%) and up to 0.13 eV in the binding energy (29% of that one).", "definitions": "A minimum counts if the guest has pulled none of the sheet's atoms from its place and lies within 3.2 Å of the defect's axis, or else only where no other was found. A landing is the lowest such one that an atom dropped from that side relaxed into, which can lie within the sheet, or at which the proposed paths stopped at over 2.1 Å from the middle on that side, if the way from there has the same top. A barrier is the path's top over that landing, so it leaves out the energy to get away again afterwards. The binding energy is the free atom's and the empty sheet's, less that of the deepest minimum that counts, which needn't lie on the path. A height is over the sheet's middle plane, as that lies about the atom. The solid metal is fcc Rh.", "empty_sheet": {"cell": "Mo26S54", "unstrained_lattice_constant_A": 3.172, "faces_are_alike": true, "widest_straight_channel_radius_to_the_nuclei_A": 1.92, "cell_moment_muB": {"r²SCAN+rVV10": 0.0, "HSE06+rVV10": 0.0, "rev-vdW-DF2": 0.0, "RPBE": 0.0, "r²SCAN+rVV10 in VASP": 0.0}, "highest_filled_and_lowest_empty_level_from_the_upper_vacuum_eV": {"r²SCAN+rVV10": [-5.96, -5.46], "HSE06+rVV10": [-6.27, -5.38]}, "about": "This is the lowest form that was found from starts near the plain cut. One whose atoms have hopped to other sites could be lower.", "largest_move_as_the_opening_relaxed_A": 0.09}, "free_atom_moment_muB": {"r²SCAN+rVV10": 3.0, "HSE06+rVV10": 3.0, "rev-vdW-DF2": 3.0, "RPBE": 3.0, "r²SCAN+rVV10 in VASP": 3.0}, "outcome": "A trap lies on the path, out of which the atom has to climb about 3.7 eV in r²SCAN+rVV10, more than the barrier from above. In r²SCAN+rVV10 the cell's moment is 3 μB at the upper landing and 1 at the top, so the barrier assumes that the spin changes freely on the way. In r²SCAN+rVV10 the opening holds the atom 6.3 eV more tightly than the perfect sheet does, so getting away costs more than passing.", "energies": {"barrier_from_above_eV": {"r²SCAN+rVV10": 0.12, "HSE06+rVV10": 0.14, "rev-vdW-DF2": 0.07, "RPBE": 0.12, "r²SCAN+rVV10 in VASP": 0.13}, "binding_energy_eV": {"r²SCAN+rVV10": 9.26, "HSE06+rVV10": 9.39, "rev-vdW-DF2": 9.26, "RPBE": 8.01, "r²SCAN+rVV10 in VASP": 9.26}, "top_over_the_free_atom_eV": {"r²SCAN+rVV10": -5.58, "HSE06+rVV10": -5.32, "rev-vdW-DF2": -5.72, "RPBE": -4.68, "r²SCAN+rVV10 in VASP": -5.58}, "top_over_the_deepest_minimum_eV": {"r²SCAN+rVV10": 3.68, "HSE06+rVV10": 4.07, "rev-vdW-DF2": 3.54, "RPBE": 3.33, "r²SCAN+rVV10 in VASP": 3.67}, "deepest_minimum_over_the_solid_metal_eV": {"r²SCAN+rVV10": -3.47}, "top_over_the_solid_metal_eV": {"r²SCAN+rVV10": 0.21}, "deepest_minimum_over_an_adatom_on_the_perfect_sheet_eV": {"r²SCAN+rVV10": -6.28, "HSE06+rVV10": -6.75, "rev-vdW-DF2": -5.97, "RPBE": -5.66}, "top_over_an_adatom_on_the_perfect_sheet_eV": {"r²SCAN+rVV10": -2.6, "HSE06+rVV10": -2.68, "rev-vdW-DF2": -2.43, "RPBE": -2.33}}, "agreement": {"barrier_from_above": "The 4 functionals span 0.07 eV (58% of r²SCAN+rVV10's value), and agree on the sign.", "binding_energy": "The 4 functionals span 1.38 eV (15% of r²SCAN+rVV10's value), and agree on the sign.", "top_over_the_free_atom": "The 4 functionals span 1.04 eV (19% of r²SCAN+rVV10's value), and agree on the sign."}, "landing_from_above": {"height_A": 2.35, "nearest_neighbours_A": {"S": [2.17, 2.17, 2.17]}, "guest_hirshfeld_moment_muB": 0.18, "guest_bader_charge_e": 0.43, "largest_move_of_a_sheet_atom_A": 0.21, "cell_moment_muB": {"r²SCAN+rVV10": 3.0, "HSE06+rVV10": 3.0, "rev-vdW-DF2": 3.0, "RPBE": 3.0, "r²SCAN+rVV10 in VASP": 3.0}, "highest_filled_and_lowest_empty_level_from_the_upper_vacuum_eV": {"r²SCAN+rVV10": [-5.48, -5.01], "HSE06+rVV10": [-5.8, -4.84]}}, "deepest_minimum": {"height_A": 0.24, "nearest_neighbours_A": {"S": [2.28, 2.32, 2.32, 2.41, 2.42], "Mo": [2.85, 2.92, 3.07]}, "guest_hirshfeld_moment_muB": 0.12, "guest_bader_charge_e": 0.39, "largest_move_of_a_sheet_atom_A": 0.3, "cell_moment_muB": {"r²SCAN+rVV10": 1.0, "HSE06+rVV10": 1.0, "rev-vdW-DF2": 1.0, "RPBE": 1.0, "r²SCAN+rVV10 in VASP": 1.0}, "highest_filled_and_lowest_empty_level_from_the_upper_vacuum_eV": {"r²SCAN+rVV10": [-5.54, -4.99], "HSE06+rVV10": [-5.91, -4.81]}}, "top_of_the_path": {"height_A": 2.06, "nearest_neighbours_A": {"S": [2.18, 2.18, 2.19]}, "guest_hirshfeld_moment_muB": 0.55, "guest_bader_charge_e": 0.41, "largest_move_of_a_sheet_atom_A": 0.4, "cell_moment_muB": {"r²SCAN+rVV10": 1.0, "HSE06+rVV10": 1.0, "rev-vdW-DF2": 1.0, "RPBE": 1.0, "r²SCAN+rVV10 in VASP": 1.0}, "highest_filled_and_lowest_empty_level_from_the_upper_vacuum_eV": {"r²SCAN+rVV10": [-5.49, -5.17], "HSE06+rVV10": [-5.8, -5.05]}, "energy_of_bending_the_sheet_alone_eV": 0.53}, "path": {"about": "From above to below, in r²SCAN+rVV10, without the finer mesh. Energies count from the landing from above, and the images' include the smearing's entropy.", "steps": [{"minimum_eV": 0.0, "height_A": 2.35, "nearest_neighbours_A": {"S": [2.17, 2.17, 2.17]}}, {"hop": "climbed", "top_eV": 0.14, "images_height_A": [2.35, 2.06, 1.38, 0.73, 0.33, 0.24], "images_eV": [0.0, 0.14, -0.53, -2.29, -3.33, -3.53], "images_cell_moment_muB": [3.0, 1.0, 1.0, 1.0, 1.0, 1.0]}, {"minimum_eV": -3.53, "height_A": 0.24, "nearest_neighbours_A": {"S": [2.28, 2.32, 2.32, 2.41, 2.42], "Mo": [2.85, 2.92, 3.07]}}, {"hop": "climbed", "top_eV": -3.3, "images_height_A": [0.24, 0.18, -0.0, -0.18, -0.24], "images_eV": [-3.53, -3.47, -3.3, -3.47, -3.53], "images_cell_moment_muB": [1.0, 1.0, 1.0, 1.0, 1.0]}, {"minimum_eV": -3.53, "height_A": -0.24, "nearest_neighbours_A": {"S": [2.28, 2.32, 2.32, 2.41, 2.42], "Mo": [2.85, 2.92, 3.07]}}, {"hop": "a copy of another by symmetry", "top_eV": 0.14, "images_height_A": [-0.24, -0.33, -0.73, -1.38, -2.06, -2.35], "images_eV": [-3.53, -3.33, -2.29, -0.53, 0.14, 0.0], "images_cell_moment_muB": [1.0, 1.0, 1.0, 1.0, 1.0, 3.0]}, {"minimum_eV": 0.0, "height_A": -2.35, "nearest_neighbours_A": {"S": [2.17, 2.17, 2.17]}}], "crosses_this_far_from_the_axis_A": 0.5}, "structures": {"about": "Cartesian positions in Å, from r²SCAN+rVV10, of the guest and of 24 of the sheet's atoms about its way.", "cell": [[14.276, 8.242, 0.0], [-14.276, 8.242, 0.0], [0.0, 0.0, 17.0]], "empty": ["Mo 3.17 -0.05 0.00", "S 4.79 -0.93 1.55", "S 4.79 -0.93 -1.55", "S -3.13 1.81 1.54", "S -3.13 1.81 -1.54", "S 1.66 -0.96 1.57", "S 1.66 -0.96 -1.57", "Mo -1.54 2.77 0.00", "S 0.00 1.92 1.57", "S 0.00 1.92 -1.57", "Mo 1.54 2.77 0.00", "S 3.13 1.81 1.55", "S 3.13 1.81 -1.55", "Mo -1.63 -2.72 0.00", "S 0.00 -3.61 1.55", "S 0.00 -3.61 -1.55", "Mo 1.63 -2.72 0.00", "S 3.20 -3.68 1.55", "S 3.20 -3.68 -1.55", "S -3.20 -3.68 1.55", "S -3.20 -3.68 -1.55", "Mo -3.17 -0.05 0.00", "S -1.66 -0.96 1.57", "S -1.66 -0.96 -1.57"], "landing_from_above": ["Rh 0.00 0.00 2.44", "Mo 3.20 0.00 0.02", "S 4.80 -0.92 1.56", "S 4.76 -0.92 -1.56", "S -3.19 1.84 1.56", "S -3.15 1.82 -1.55", "S 1.76 -1.02 1.70", "S 1.54 -0.89 -1.41", "Mo -1.60 2.77 0.01", "S 0.00 2.04 1.71", "S 0.00 1.78 -1.41", "Mo 1.60 2.77 0.01", "S 3.19 1.84 1.56", "S 3.15 1.82 -1.55", "Mo -1.60 -2.77 0.02", "S 0.00 -3.68 1.56", "S 0.00 -3.64 -1.55", "Mo 1.60 -2.77 0.02", "S 3.20 -3.70 1.56", "S 3.18 -3.66 -1.56", "S -3.20 -3.70 1.56", "S -3.18 -3.66 -1.56", "Mo -3.20 0.00 0.02", "S -1.76 -1.02 1.71", "S -1.54 -0.89 -1.41"], "deepest_minimum": ["Rh 0.13 -0.39 0.26", "Mo 3.18 -0.05 0.04", "S 4.80 -0.93 1.58", "S 4.77 -0.95 -1.53", "S -3.14 1.87 1.50", "S -3.20 1.82 -1.61", "S 1.76 -1.03 1.73", "S 1.60 -0.97 -1.44", "Mo -1.61 2.81 -0.14", "S -0.04 1.76 1.35", "S -0.03 2.10 -1.80", "Mo 1.52 2.77 -0.13", "S 3.09 1.84 1.51", "S 3.14 1.78 -1.58", "Mo -1.60 -2.74 0.08", "S 0.00 -3.69 1.62", "S 0.02 -3.64 -1.47", "Mo 1.66 -2.80 0.10", "S 3.25 -3.73 1.62", "S 3.19 -3.69 -1.51", "S -3.20 -3.68 1.60", "S -3.15 -3.64 -1.52", "Mo -3.21 0.02 0.01", "S -1.65 -0.93 1.65", "S -1.52 -0.85 -1.42"], "top_of_the_path": ["Rh 0.04 -0.12 2.16", "Mo 3.24 -0.06 -0.01", "S 4.87 -0.93 1.55", "S 4.81 -0.94 -1.57", "S -3.20 1.85 1.57", "S -3.16 1.81 -1.54", "S 1.97 -1.08 1.79", "S 1.65 -0.94 -1.41", "Mo -1.62 2.77 0.01", "S -0.03 1.99 1.63", "S -0.01 1.88 -1.53", "Mo 1.55 2.77 -0.05", "S 3.16 1.82 1.51", "S 3.14 1.79 -1.57", "Mo -1.63 -2.72 0.07", "S 0.00 -3.67 1.60", "S 0.00 -3.58 -1.48", "Mo 1.65 -2.76 0.07", "S 3.25 -3.73 1.58", "S 3.18 -3.67 -1.53", "S -3.23 -3.70 1.58", "S -3.16 -3.64 -1.52", "Mo -3.24 0.00 0.04", "S -1.91 -1.03 1.79", "S -1.55 -0.85 -1.34"]}, "run_times": ["relaxation with r²SCAN+rVV10 in our DFT code (3 atoms): 6 s on 8 vCPUs (AMD EPYC).", "starting structures, relaxed by the learned potential PET-MAD-S 1.6 (80 atoms): 63 s on 4 vCPUs (AMD EPYC).", "r²SCAN+rVV10 relaxations in our DFT code, with searches for lower electronic states, 26 runs (80 to 81 atoms): 99 to 829 s each on 16 vCPUs (AMD EPYC, Intel Xeon).", "a search for resting places and paths, by the learned potential PET-MAD-S 1.6 (81 atoms): 192 s on 8 vCPUs (AMD EPYC).", "r²SCAN+rVV10 climbing elastic band in our DFT code, with a search for lower electronic states at its top, 2 runs (81 atoms): 504 to 1,054 s each on 16 vCPUs (AMD EPYC).", "single points in our DFT code, with searches for lower electronic states, by r²SCAN+rVV10, rev-vdW-DF2, RPBE, 5 runs (1 to 81 atoms): 60 to 1,154 s each on 16 vCPUs (AMD EPYC).", "HSE06+rVV10 single point in our DFT code, started from r²SCAN+rVV10's, with searches for lower electronic states, 5 runs (1 to 81 atoms): 14 to 51 s each on one H200.", "single points in our DFT code, with searches for lower electronic states, by r²SCAN+rVV10 (80 atoms): 154 s on 16 vCPUs (AMD EPYC).", "r²SCAN+rVV10 relaxation of the solid metal in our DFT code (1 atoms): 10 s on 8 vCPUs (AMD EPYC)."]}